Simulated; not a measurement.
{"formula": "Ag4FeF8", "space_group": "C2/m", "property": "band gap", "method": {"name": "HSE06, without phonons or spin–orbit coupling", "program": "dft", "known_error": "In our tests HSE06 and r²SCAN disagreed on which magnets are half-metals, as on Co₂MnSi and Co₂FeSi, and we have no test of one spin's gap against measurement."}, "notes": ["HSE06 exaggerates a metal's splitting of the spins, and can make a half-metal of one that really has no such gap, or no moments.", "The calculation keeps the crystal's symmetry, so it could miss a gap that needs orbitals or charges to order, or atoms to pair.", "The remaining notes are on the crystal's structure and ground state.", "r²SCAN+U can choose the wrong magnetic order, or give one to a crystal that really has none."], "caution": "The crystal's structure or ground state is in some doubt; see the notes after the results.", "structure": {"cell": {"a": 11.165, "b": 7.094, "c": 6.591, "beta": 124.68}, "sites": [["Ag", "4e", 0.25, 0.25, 0], ["Ag", "4f", 0.25, 0.25, 0.5], ["Fe", "2a", 0, 0, 0], ["F", "4i", 0.2145, 0, 0.2093], ["F", "4i", 0.2551, 0, 0.709], ["F", "8j", 0.0032, 0.1937, 0.7973]], "relaxed_in": "r²SCAN+U (U = 2.5 eV on Fe)", "starting_structure": "a calculated one from the Alexandria database"}, "values": {"band_gap_eV": 0.0, "gap_of_one_spin_eV": 3.29, "sizes_of_the_largest_moments_within_atomic_spheres_μB": {"Fe": 4.1, "Ag": 0.28, "F": 0.13}}, "ground_state": {"method": "r²SCAN+U", "program": "dft", "energy_above_hull_meV_per_atom": 81, "band_gap_eV": 0.0, "magnetic_order": "ferromagnetic", "kind_of_order_is_decided_in_this_method": false}, "notes_on_the_results": {"notes": ["It is a half-metal in HSE06: the minority spin has a gap of 3.29 eV, with the Fermi level about 0.6 eV above the gap's lower edge.", "In r²SCAN+U it is a half-metal too.", "The remaining notes are on the crystal's structure and ground state.", "The magnetic order is undecided, since the lowest states are too close to rank with confidence.", "The ground state's Fermi level lies about 0.5 eV below a gap of about 1.3 eV, with 1 hole between them for every 13 atoms.", "The crystal comes out as a metal with its U, which suits insulators: a U favours moments, and an order of charges or orbitals that would open a gap can be missed."]}, "run_times": {"this_property": ["HSE06 single point with band energies, 2 runs (13 atoms, 4×4×4 k-mesh, bands at 3 k-points, spin-polarised): 43 to 55 s each on 16 vCPUs (AMD EPYC).", "PBEsol+U single point, 2 runs (13 atoms, 16 k-points, spin-polarised): 8 s each on 4 vCPUs (AMD EPYC).", "PBEsol+U search for the lowest filling of the orbitals (13 atoms, 16 k-points, spin-polarised, light settings): 9 s on 4 vCPUs (AMD EPYC).", "Together these used 28 vCPU-minutes."]}}